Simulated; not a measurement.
{"formula": "Y3Zn3Ge2", "space_group": "Cmcm", "property": "relaxed structure and formation energy", "method": {"name": "r²SCAN", "program": "dft", "known_error": "On alloys and other crystals with few anions or none in our tests, it missed measured formation enthalpies by 0.05 eV per atom and volumes by 1.5% on average. Its competing phases and elements may have used any of our builds. Put on one zero, their energies agreed within 0.13 meV per atom in nine of ten, but about one magnetic run in fifty ended in another state."}, "notes": ["The hull is built from a list of measured and predicted phases of these elements, in the same method. Most of those were relaxed by a learned potential and then loosely by DFT, which in a few left the potential's cell as it was.", "In our tests the cohesive energies of 22 transition metals missed by 0.4 eV per atom on average, and a compound carries its elements' errors in proportion.", "The states at the Fermi level are averaged over about 0.1 eV.", "A label such as Y1 counts that element's sites, in the structure's order.", "The formation energy is relative to hcp Y (ferromagnetic in r²SCAN, unlike the real metal; the moments lower that metal by about 40 meV per Y atom), hcp Zn and diamond Ge.", "Our list of phases has no other structure of this formula, so none was compared."], "values": {"formation_energy_eV_per_atom": -0.663, "energy_above_hull_meV_per_atom": 64, "cohesive_energy_eV_per_atom": 3.73, "band_gap_eV": 0.0, "states_at_fermi_level_per_eV_per_atom": 0.43, "unenhanced_sommerfeld_coefficient_mJ_per_K2_per_mol_of_atoms": 1.02, "density_g_per_cm3": 5.91, "volume_Å3_per_atom": 21.35, "magnetic_order": "none", "dimensions_of_bonding": 3, "is_polar": false, "nearest_neighbours_Å": {"Zn–Zn": 2.33, "Zn–Ge": 2.44, "Y–Zn": 2.97, "Y–Ge": 3.01}, "neighbours": {"Y1": "5 Zn (3 at 2.97 and 2 at 3.22 Å) and 4 Ge at 3.01 Å", "Y2": "4 Ge (2 at 3.02, 1 at 3.23 and 1 at 3.29 Å) and 7 Zn (2 at 3.13, 2 at 3.15 and 3 at 3.21 Å)", "Zn1": "2 Ge at 2.60 Å (103° apart) and 7 Y (1 at 2.97, 4 at 3.21 and 2 at 3.22 Å)", "Zn2": "1 Zn at 2.33 Å, 2 Ge at 2.44 Å and 6 Y at 2.97 to 3.21 Å", "Ge": "3 Zn (2 at 2.44 and 1 at 2.60 Å) and 6 Y at 3.01 to 3.29 Å"}, "shortest_distances_of_other_pairs_Å": {"Y–Y": 3.91}, "lowest_mixture_of_other_formulas": [{"formula": "Y2Zn5Ge", "space_group": "Cmcm", "share_of_atoms": 0.571, "formation_energy_eV_per_atom": -0.537, "structure_is_from": "Alexandria"}, {"formula": "Y4Ge3", "space_group": "I-43d", "share_of_atoms": 0.375, "formation_energy_eV_per_atom": -1.013, "structure_is_by_analogy": true}, {"formula": "YZnGe", "space_group": "P6_3/mmc", "share_of_atoms": 0.054, "formation_energy_eV_per_atom": -0.776, "structure_is_from": "the Materials Project"}], "energy_above_that_mixture_meV_per_atom": 64}, "structure": {"cell": {"a": 4.073, "b": 10.934, "c": 15.342}, "sites": [["Y", "4c", 0, 0.079, 0.25], ["Y", "8f", 0, 0.3599, 0.0924], ["Zn", "4c", 0, 0.8073, 0.25], ["Zn", "8f", 0, 0.0708, 0.0566], ["Ge", "8f", 0, 0.3413, 0.6174]], "relaxed_in": "r²SCAN", "before_relaxation": {"source": "a guess, made by putting other elements into a known structure and scaling its cell", "space_group": "Cmcm", "cell": {"a": 4.071, "b": 11.173, "c": 15.317}, "sites": [["Y", "4c", 0, 0.0596, 0.25], ["Y", "8f", 0, 0.3526, 0.0911], ["Zn", "4c", 0, 0.7802, 0.25], ["Zn", "8f", 0, 0.0774, 0.053], ["Ge", "8f", 0, 0.3502, 0.6163]]}}, "notes_on_the_results": {"notes": ["DFT reaches this structure both by itself and after a learned potential has taken the relaxation's first steps. No distortion of lower symmetry was looked for, except any that an order of spins or orbitals brings, so the crystal may be unstable against one.", "No lower state came from starting with parallel or opposed spins."]}, "run_times": {"relaxation_and_ground_state": ["The learned potential PET-MAD, first guess at the structure, which DFT may not use (16 atoms): 13 s on 4 vCPUs (AMD EPYC).", "r²SCAN single point, 4 runs (16 atoms): from 15 s (120 k-points, light settings) to 87 s (24 k-points, spin-polarised) on 4 vCPUs, summing to 3.5 min.", "r²SCAN single point, 9 runs: from 9 s (16 atoms, 120 k-points, spin-polarised, light settings) to 96 s (32 atoms, 90 k-points, spin-polarised, light settings) on 16 vCPUs, summing to 3.4 min.", "r²SCAN relaxation, 2 runs (16 atoms): 8 s (48 k-points, 5 steps) and 13 s (120 k-points, 6 steps) on 16 vCPUs (AMD EPYC).", "r²SCAN single point with band energies (16 atoms, 180 k-points, bands at 150 k-points): 16 s on 16 vCPUs (AMD EPYC).", "Together these used 79 vCPU-minutes."]}}